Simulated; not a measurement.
{"formula": "KMnF3", "space_group": "Pm-3m", "property": "the elastic constants, and the bulk, shear and Young's moduli, in a hybrid", "method": {"name": "small strains in a hybrid, starting from the crystal as relaxed in r²SCANh", "program": "dft", "run_in": "r²SCANh", "as_run": ["The DFT code strained the relaxed crystal in r²SCANh. Its stresses aren't corrected for its coarse k-mesh, since r²SCAN may not hold this insulator's state."], "in_general": "The crystal is strained slightly along each independent direction, in the hybrid that relaxed it and its own magnetic order. Each cell's atoms are relaxed on a coarse k-mesh, and r²SCAN's change of stress on a fine one corrects for that, except in a magnetic or correlated insulator, or where a strain nearly closes r²SCAN's gap. The moduli are Hill's means at 0 K. The DFT code relaxes the crystal and each strained cell's atoms, and gives the stresses. Our own scripts combine them and fit the constants."}, "notes": ["The DFT code strained the relaxed crystal in r²SCANh. Its stresses aren't corrected for its coarse k-mesh, since r²SCAN may not hold this insulator's state."], "structure": {"cell": {"a": 4.172}, "sites": [["K", "1a", 0, 0, 0], ["Mn", "1b", 0.5, 0.5, 0.5], ["F", "3c", 0, 0.5, 0.5]], "relaxed_in": "r²SCANh", "starting_structure": "a measured one from the Crystallography Open Database"}, "values": {"bulk_modulus_in_GPa": 73, "shear_modulus_in_GPa": 32, "Young's_modulus_in_GPa": 85}, "notes_on_the_results": {"notes": ["Elastic constants in GPa (atoms relaxed under strains of about 1%): C₁₁ = 134, C₁₂ = 42.5, C₄₄ = 25.8.", "A polycrystal, by Hill's mean: bulk modulus 72.9 GPa, shear modulus 32.5 GPa, Young's modulus 84.8 GPa, Poisson's ratio 0.31."]}, "run_times": {"this_calculation": ["r²SCANh relaxation in a fixed cell for the elastic constants, 3 runs (10 atoms, 3×3×3 k-mesh, spin-polarised, 1 step): 6 to 12 s each on 16 vCPUs (AMD EPYC), summing to 30 s."]}}